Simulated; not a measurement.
{"fragment": "Si", "formula": "Si", "face": "NiSi₂(111)", "about": "Part of a network of reactions for the thermal atomic layer deposition of NiSi2 on itself. The slab was cut from the crystal at rev-vdW-DF2's lattice (a = 5.437 Å), and is 10.9 Å thick, with its lowest 50% of atoms held and Si outermost. In rev-vdW-DF2 it had the lowest surface energy of 18 endings of 9 low-index faces that aren't polar, each in its smallest cell, at chemical potentials midway between those of the film's equilibria with its two neighbouring solids. In rev-vdW-DF2's tests of this slab with Cl, CO and an adatom, a finer k-mesh than the energies' moved an energy of adsorption by up to 0.02 eV (2.5%), a wider cell (where the site was the same) by 0.009 eV (1.1%), and more held layers by 0.01 eV (1.2%), where the percentages are of those energies' mean size.", "method": "Plane-wave PAW DFT. rev-vdW-DF2 made the structures and vibrations, from starts that learned potentials proposed, and r²SCAN+rVV10, optB88-vdW and RPBE are single points on those structures. optB88-vdW is close kin to rev-vdW-DF2, so their agreement shows little, and RPBE has no dispersion, so it binds large fragments too weakly. A star marks what is adsorbed. Each fragment is alone in its cell on a clean face, where a film that grows is crowded and rough. Energies are electronic, with no zero-point energy unless they say so. The slab is Ni36Si72, with its lowest 54 atoms held, in a cell of 1.15 nm² by 25 Å, with a dipole correction. Its k-mesh is 2×2 shifted for structures and 3×3 shifted for energies, which are extrapolated from a Gaussian smearing of 0.2 eV. Each energy had a search for lower electronic states. rev-vdW-DF2's also tested for a magnet, and the other methods have spin only where it found one. Free molecules and solids were relaxed in rev-vdW-DF2 too, in cells and meshes of their own, and each method has one cutoff for them and the slab. Atoms count as bonded within 1.22 times the sum of their covalent radii plus 0.1 Å, and hollows of different stacking aren't told apart. Wavenumbers are with the slab held still, so by the reduced mass the stretch of a bond to one of its atoms is too low, by up to about half where that atom is much the lighter.", "search": "The learned potential PET-MAD relaxed 32 starts, which were made by docking it at random sites. Another learned potential relaxed 48 more starts. DFT relaxed 2 of the proposed structures.", "known_errors": ["Against 9 binding energies of H, O and small molecules on Ru, Rh and Ir, derived from measurements, the mean absolute error was 0.33 eV (29% of the mean size) in rev-vdW-DF2, 0.49 (43%) in r²SCAN+rVV10, 0.33 (29%) in optB88-vdW and 0.29 (25%) in RPBE. In rev-vdW-DF2, all of them were too strong. RPBE's error is mostly that of NH₃ and two alkanes, which it binds too weakly or not at all. In rev-vdW-DF2, 7 differences between them of over 0.2 eV (0.61 on average) were 25% off, and 100% had the right sign. So rev-vdW-DF2 missed our pass mark (0.2 eV and 25%, with differences under 50% off and 85% right in sign). Trends between faces are barely tested. No measured case had a halogen, a precursor or a large ligand, or was on Mo or a compound.", "No measured case had B, Si, P, a bare cluster or a C–C scission, and the error in an energy of formation grows with each atom.", "A random 75 early fragments were searched again, about three times as hard and from another seed. In rev-vdW-DF2 that found a state over 0.1 eV lower (3% of a mean formation energy) in 6 of them, by at most 0.8 eV. The larger ones among them had had about 50 to 65 starts on PET-MAD, where later ones have 112."], "formation_energy_eV": {"reaction": "SiH4(g) → Si* + 2 H2(g)", "rev-vdW-DF2": -0.13, "r²SCAN+rVV10": 0.02, "optB88-vdW": -0.09, "RPBE": 0.02, "range": "0.15 eV, of values near zero (0.15 eV without RPBE)", "signs": "too near zero to tell"}, "in_rev-vdW-DF2": {"bonded": "Si to 1 Ni and 3 Si", "bonds_to_the_slab_Å": {"Si1–Ni(s)": [2.48], "Si1–Si(s)": [2.5, 2.5, 2.51]}, "bader_charge_e": 0.14, "work_function_eV": {"clean": 4.74, "with_it": 4.89}, "d_band_centre_of_the_bonded_atoms_when_clean_eV": -2.67, "largest_move_of_a_slab_atom_Å": 0.27, "wavenumbers_cm-1": "208 211 260", "poses_and_their_eV_above_it_on_the_structures_mesh": [["Si to 1 Ni and 3 Si", 0.0], ["Si to 2 Ni and 4 Si", 0.81]], "structure_Å": "Si1 0.00 0.00 1.49; Ni(s) 0.01 -0.01 -0.99; Si(s) -1.81 -1.06 0.13; Si(s) 1.82 -1.05 0.13; Si(s) 0.01 2.10 0.13"}, "run_times": ["a search for a fragment's poses with the learned potential PET-MAD (109 atoms): 96 s on 16 vCPUs (AMD EPYC).", "relaxations with a learned potential, and not DFT (109 atoms): 4 s on one shared H100.", "rev-vdW-DF2 relaxation of a slab, 3 runs (108 to 109 atoms): 33 to 82 s each on 16 vCPUs (AMD EPYC).", "rev-vdW-DF2 single point on a slab, with a search for lower electronic states, 3 runs (108 to 109 atoms): 17 to 346 s each on 16 vCPUs (AMD EPYC).", "r²SCAN+rVV10 single point on a slab, with a search for lower electronic states, 2 runs (108 to 109 atoms): 141 to 275 s each on 16 vCPUs (AMD EPYC).", "optB88-vdW single point on a slab, with a search for lower electronic states, 2 runs (108 to 109 atoms): 29 to 62 s each on 16 vCPUs (AMD EPYC).", "RPBE single point on a slab, with a search for lower electronic states, 2 runs (108 to 109 atoms): 36 to 69 s each on 16 vCPUs (AMD EPYC).", "rev-vdW-DF2 force constants of an adsorbate by finite differences in the DFT code (109 atoms): 151 s on 16 vCPUs (AMD EPYC)."]}